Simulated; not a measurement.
{"formula": "Ba3Lu2O5Te", "space_group": "P4/mmm", "property": "spin–orbit splittings at the band edges", "method": {"name": "r²SCAN with spin–orbit coupling", "program": "dft", "known_error": "In our tests on 11 semiconductors with no atom heavier than tellurium, r²SCAN's split-off energies were typically 5% under the measured ones (in Carrier and Wei, arXiv:cond-mat/0403409), while its gaps are usually too narrow, and its spin splittings have had only one test against measurement (Sakano et al., arXiv:1205.3005)."}, "notes": ["The bands, and so the gap, were made self-consistent with spin–orbit coupling, with no atom moved.", "The crystal has an inversion, which with time reversal keeps every level twofold, so no band's spins are split.", "r²SCAN puts lutetium's filled 4f level too high, so it may form the valence top here or mix into it, where a real crystal's doesn't.", "The remaining notes are on the crystal's structure and ground state.", "The gap in r²SCAN is typically 20 to 30% too narrow, by our tests.", "With spin–orbit coupling a gap in r²SCAN is usually too narrow, so it needn't be nearer the real one than the gap without."], "values": {"r²SCAN_gap_without_the_coupling_eV": 2.52, "r²SCAN_gap_with_the_coupling_eV": 2.27, "valence_top_at": "Γ", "conduction_bottom_at": "Γ", "valence_spin_splitting_meV": 0, "valence_spin_splitting_coefficient_α_eV_Å": 0, "conduction_spin_splitting_meV": 0, "conduction_spin_splitting_coefficient_α_eV_Å": 0}, "structure": {"cell": {"a": 4.364, "c": 11.771}, "sites": [["Ba", "1a", 0, 0, 0], ["Ba", "2g", 0, 0, 0.3353], ["Lu", "2h", 0.5, 0.5, 0.1756], ["O", "1c", 0.5, 0.5, 0], ["O", "4i", 0, 0.5, 0.197], ["Te", "1d", 0.5, 0.5, 0.5]], "relaxed_in": "r²SCAN", "starting_structure": "a calculated one, made by putting other elements into a structure from the Materials Project or the Crystallography Open Database and relaxing it with the learned potential PET-OMat"}, "ground_state": {"method": "r²SCAN", "program": "dft", "energy_above_hull_meV_per_atom": 0, "magnetic_order": "none"}, "notes_on_the_results": {"notes": ["Without the coupling, neither edge is a threefold level that lies clear of the other bands, so no split-off energy is given."]}, "run_times": {"this_property": ["r²SCAN+SOC single point with band energies (11 atoms, 50 k-points, with a search for the band edges over many further k-points): 8 s on 16 vCPUs (AMD EPYC)."]}}